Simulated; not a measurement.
{"formula": "UTcC2", "space_group": "Pnma", "property": "magnetic ordering temperature, exchange couplings and magnons", "method": {"name": "r²SCAN linear response, with a classical Monte Carlo", "program": "The DFT code and UppASD 6.0.2"}, "notes": ["The spins are turned slightly, with all the electrons free to relax, and the energy is mapped on E = −Σ J e·e over pairs of unit vectors, so a positive J favours parallel spins.", "The response is on a k-mesh of 512 points, with 172 empty bands and a smearing of 0.1 eV.", "The Curie–Weiss temperature is much rougher than an ordering temperature, and can have the wrong sign where couplings compete.", "The remaining notes are on the crystal's structure and ground state.", "A partly filled 5f shell has several states in r²SCAN, and a calculation can end in one that is up to 0.1 eV per atom above the lowest, with another gap and another ranking of the magnetic orders. In our tests, r²SCAN's volumes for metals with moments on uranium ran from 4% too small to 7% too large. In our tests against measurement, r²SCAN bound uranium's carbides too weakly, by 0.05 to 0.3 eV per atom, and most where they have least carbon.", "DFT can miss strong correlation in the 5f bands of uranium, so the real states at the Fermi level may be quite different.", "r²SCAN can give a metal moments that are too large, or that the real one lacks, and can choose the wrong order."], "caution": "Some of these results are doubtful; see the notes after them.", "values": {"curie_temperature_K": null}, "structure": {"cell": {"a": 5.631, "b": 3.192, "c": 10.964}, "sites": [["U", "4c", 0.081, 0.25, 0.1421], ["Tc", "4c", 0.4227, 0.25, 0.8981], ["C", "4c", 0.1624, 0.25, 0.7572], ["C", "4c", 0.2405, 0.25, 0.4926]], "relaxed_in": "r²SCAN", "starting_structure": "a calculated one from the Materials Project"}, "ground_state": {"method": "r²SCAN", "program": "dft", "energy_above_hull_meV_per_atom": 0, "magnetic_order": "ferromagnetic"}, "notes_on_the_results": {"notes": ["Because of the f moments of U, none of the figures below is given as a value.", "In this calculation it is a metal. Its spins are U 1.09 μB, with what they induce around them. Spin–orbit coupling is left out, and the functional describes the f moments of U badly, so what follows may be far from the truth.", "The chief couplings in meV, each with the first atom's number of such neighbours: U–U +29.5 (2 at 3.19 Å), +3.6 (2 at 3.62 Å), +5.8 (2 at 3.68 Å), −2.9 (4 at 4.87 Å), +1.4 (4 at 6.47 Å), +1.5 (4 at 7.37 Å).", "All of one atom's couplings add up to: U +83.8 meV. The model fades them out between 7 and 14 Å, and each sum is of the faded ones, though the chief couplings are given whole.", "In the model this order is stable against every small turn, so no spiral, canting or other order lies lower.", "In a classical Monte Carlo (UppASD) it orders at 209 K, against 324 K in mean field. Moments this small change their size as they turn, which the model leaves out, so the temperatures may be wrong by a factor of two or more. The Curie–Weiss temperature is +324 K.", "Magnons, by UppASD's linear spin-wave theory without anisotropy: their band is 324 meV wide, and the stiffness D of ħω = Dq² is 374 meV Å², the geometric mean of three principal values that run from 230 to 770. That is an exchange stiffness A of 3.3 pJ/m. The higher magnons would be broadened by the electrons' spin flips.", "The remaining notes are on the crystal's structure and ground state.", "The ground state's moments on uranium are the spins alone, without the orbital moments that spin–orbit coupling brings. The real moments on uranium, and their order, may be quite different, and in many such metals they vanish."]}, "run_times": {"this_property": ["r²SCAN single point (16 atoms, 80 k-points, spin-polarised, light settings): 39 s on 4 vCPUs (AMD EPYC).", "r²SCAN single point with exchange couplings (16 atoms, 512 k-points, spin-polarised): 58 min on 16 vCPUs (AMD EPYC).", "UppASD, classical Heisenberg Monte Carlo temperature scan with the model's ground state and spin waves (4 spins and 484 couplings per cell, supercells of some thousands of spins): 34 s on 16 vCPUs (AMD EPYC).", "Together these used 16 vCPU-hours."]}}